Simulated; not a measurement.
{"formula": "Li2EuSiO4", "space_group": "P3_121", "property": "Mössbauer parameters", "of": {"nucleus": "151Eu"}, "method": {"name": "r²SCAN", "program": "dft", "known_error": "In our tests its isomer shifts missed 26 measured ones by 1.3 mm/s on average, of a range of 14."}, "notes": ["The parameters are for atoms at rest. Velocities are for the γ ray of 21.54 keV. The coupling is eQVzz, for the ground level's tabulated quadrupole moment Q of +903 mb (Stone, IAEA, INDC(NDS)-0833, 2021).", "The isomer shift is against EuF₃, from the density at the nucleus by a straight line that is fitted to the measured shifts of 26 sites. It spreads the shifts of Eu(II) about half as widely again as they are measured. For Eu(III) it has held only in oxides and a fluoride. Beside Cl and Br, r²SCAN left that ion partly divalent, and its shift 4 mm/s too low. We haven't compared this nucleus's calculated couplings with measured ones.", "Spin–orbit coupling is left out, which can move the gradients at and beside Eu. In our tests it moved some heavy elements' by next to nothing, and Bi's in Bi₂Se₃ by over half.", "The gradients are those of the magnetic state, whose order, uneven filling of the orbitals or slight distortion can give a site a gradient or an asymmetry that the structure's symmetry forbids.", "Where the asymmetry is near 1, the signs and Vzz's axis say little.", "The remaining notes are on the crystal's structure and ground state.", "r²SCAN can make the volume of a compound of divalent Eu 5% too small.", "r²SCAN puts europium's filled 4f states too high, so the real gap may be much wider than r²SCAN's.", "r²SCAN can choose the wrong magnetic order, or give one to a crystal that really has none."], "structure": {"cell": {"a": 5.005, "c": 12.415}, "sites": [["Li", "6c", 0.0721, 0.4071, 0.4208], ["Eu", "3a", 0.4186, 0, "1/3"], ["Si", "3b", 0.2786, 0, "5/6"], ["O", "6c", 0.035, 0.4869, 0.0601], ["O", "6c", 0.0674, 0.7596, 0.4965]], "relaxed_in": "r²SCAN", "starting_structure": "a calculated one from the Materials Project"}, "values": {"sites": {"Eu": {"isomer_shift_mm_per_s": -13.5, "quadrupole_coupling_mm_per_s": -16.31, "Vzz_1e21_V_per_m2": -13.0, "asymmetry": 0.93, "Vzz_axis": "at 29° to its shortest bond (to O)"}}}, "ground_state": {"method": "r²SCAN", "program": "dft", "energy_above_hull_meV_per_atom": 0, "magnetic_order": "ferromagnetic"}, "notes_on_the_results": {"notes": ["No hyperfine field is given, since in our tests at Eu and Gd its contact part was 3 to 8 times the whole measured field."]}, "run_times": {"this_property": ["r²SCAN single point with electric field gradients (24 atoms, 256 k-points, spin-polarised): 43 s on 16 vCPUs (AMD EPYC)."]}}